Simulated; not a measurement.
{"formula": "Li3NbO4", "space_group": "P2/c", "property": "point defect", "of": {"defect": "C on O's site", "site": ["O", "4g", 0.2749, 0.3901, 0.4976]}, "method": {"name": "HSE06 supercell at one k-point, with the atoms held where r²SCAN left them after a search in PBEsol, and corrected for its size", "program": "VASP 6.6.1, with our DFT code for the band gap and the permittivities, and pydefect 0.10.1 for the correction"}, "notes": ["In such a compound of Nb, HSE06's gap may be too wide as well as too narrow, and the levels' depths err with it.", "The remaining notes are on the crystal's structure and ground state.", "In a wide-gap oxide of Ti, V, Nb, Ta, Mo or W, the gap in r²SCAN is typically 0 to 15% below the measured edge of absorption, by our tests."], "caution": "Some of these results are doubtful; see the notes after them.", "structure": {"cell": {"a": 5.11, "b": 6.009, "c": 5.109, "beta": 108.78}, "sites": [["Li", "2e", 0, 0.0884, 0.25], ["Li", "2e", 0, 0.6283, 0.25], ["Li", "2f", 0.5, 0.8713, 0.25], ["Nb", "2f", 0.5, 0.3416, 0.25], ["O", "4g", 0.257, 0.136, 0.0172], ["O", "4g", 0.2749, 0.3901, 0.4976]], "relaxed_in": "r²SCAN", "starting_structure": "a calculated one from the Open Quantum Materials Database"}, "values": {"host_band_gap_eV": 5.48, "stable_charges": [4, -2], "further_charges_may_be_stable": true, "transition_levels": [{"charges": "+4/-2", "above_valence_band_eV": 3.11, "below_conduction_band_eV": 2.37}]}, "ground_state": {"method": "r²SCAN", "program": "our DFT code", "energy_above_hull_meV_per_atom": 6, "magnetic_order": "none"}, "notes_on_the_results": {"notes": ["Charges from +4 to −2 were calculated, in a supercell of 96 atoms whose images lie 9.8 Å apart. There, at one mean-value k-point, away from Γ, VASP relaxed 27 defect structures with PBEsol, and then, with r²SCAN, the best at each charge that the defect held. A relaxation stops, often at its first step in the second functional, once it is predicted to gain under 4 meV more in the first or 8 meV in the second, and that gain is counted. One that runs out of steps may have up to 50 meV left. The size correction (after Kumagai and Oba) uses a static permittivity of 15 to 29 by axis. Of two sites it is on the one that is lowest at a charge of −2, by 1.28 eV in PBEsol. Its other charges were started only there, and on another site its levels may differ.", "VASP then ran HSE06 on seven of the defect's structures and on the perfect cell, with the atoms held. Those are the states that were stable in r²SCAN or might become so, and the hybrid hasn't tested any other charge. The valence-band top is the perfect cell's highest level, moved by r²SCAN's step from its k-point to the true top, and the gap of 5.5 eV is HSE06's by our DFT code.", "As the Fermi level rises through the gap, the defect's charge goes from +4 to −2. (+4/−2) lies 3.11 eV above the valence-band top and 2.37 eV below the conduction-band bottom. It takes more than one electron at once (negative U), and there the charge +3 lies 0.44 eV higher, +2 lies 0.40 eV higher, +1 lies 0.49 eV higher, 0 lies 0.59 eV higher and −1 lies 0.31 eV higher.", "Counting from the valence-band top, the study from r²SCAN's energies, in the same gap, has (+4/−2) at 3.04 eV.", "At a charge of −2, it has 2 Nb at 1.92 to 2.00 Å and 4 Li at 2.16 to 2.28 Å, where O had 2 Nb at 1.99 to 2.15 Å and 4 Li at 2.12 to 2.39 Å. At a charge of +4, it has 2 O at 1.32 Å and 2 Li at 2.17 to 2.24 Å, where O had 2 Nb at 1.99 to 2.15 Å and 4 Li at 2.12 to 2.39 Å (of which 2 Li are now 2.66 to 3.34 Å away and 2 Nb are now 2.69 to 3.61 Å away), and lies 1.5 Å off the site, and one O atom has moved 1.0 Å towards the defect's site.", "At a charge of +2, HSE06 leaves a force of 0.8 eV/Å, net of any in the perfect cell, on an atom of a localised state that misses being stable by 0.40 eV, so that state might gain up to some tenths of an eV by relaxing.", "No charge more positive than +4 was calculated, though it may reach one, so a level may be missing. Only the nearest neighbours are listed, so longer bonds may be left out.", "The remaining notes are on the crystal's structure and ground state.", "The crystal lies 6 meV per atom above another structure of this formula, a measured one (COD 2009724) in space group I-43m."], "on_the_method": {"known_error": "Only two deep acceptors' levels were checked, which were 0.06 and 0.13 eV deeper than measured."}}, "run_times": {"this_property": ["Our DFT code, r²SCAN single point (16 atoms, 60 k-points): 5 s on 4 vCPUs (Intel Xeon).", "Our DFT code, HSE06 single point with band energies (16 atoms, 45 k-points, bands at 6 k-points): 29 s on 16 vCPUs (AMD EPYC).", "Our DFT code, r²SCAN single point with band energies (16 atoms, 144 k-points, bands at 4 k-points): 9 s on 4 vCPUs (Intel Xeon).", "Our DFT code, r²SCAN DFPT Γ-point phonons, permittivity and Born charges with their ground state (16 atoms, 60 k-points, further k-points of its own for the field's response): 24 s on 16 vCPUs (AMD EPYC).", "pydefect, finite-size charge corrections, 33 runs: 2 to 3 s each on 4 vCPUs, summing to 78 s.", "Its runs, timed or not, include those on the perfect crystal, and the semilocal search for the defect's structures."]}}